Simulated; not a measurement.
{"formula": "CaSiTeO6", "space_group": "P312", "property": "spin–orbit splittings at the band edges", "method": {"name": "r²SCAN with spin–orbit coupling", "program": "dft", "known_error": "In our tests on 11 semiconductors with no atom heavier than tellurium, r²SCAN's split-off energies were typically 5% under the measured ones (in Carrier and Wei, arXiv:cond-mat/0403409), while its gaps are usually too narrow, and its spin splittings have had only one test against measurement (Sakano et al., arXiv:1205.3005)."}, "notes": ["The bands, and so the gap, were made self-consistent with spin–orbit coupling, with no atom moved.", "Coordinates of k are in the reciprocal axes of the conventional cell.", "The remaining notes are on the crystal's structure and ground state.", "The gap in r²SCAN is typically 20 to 30% too narrow, by our tests."], "values": {"r²SCAN_gap_without_the_coupling_eV": 4.29, "r²SCAN_gap_with_the_coupling_eV": 4.29, "valence_top_at": "near k = (0.67, −0.33, 0.25)", "conduction_bottom_at": "Γ", "valence_spin_splitting_meV": 3, "conduction_spin_splitting_meV": 0, "conduction_spin_splitting_coefficient_α_eV_Å": "under 0.05"}, "structure": {"cell": {"a": 4.921, "c": 5.077}, "sites": [["Ca", "1a", 0, 0, 0], ["Si", "1d", "1/3", "2/3", 0.5], ["Te", "1f", "2/3", "1/3", 0.5], ["O", "6l", 0.019, 0.3848, 0.7034]], "relaxed_in": "r²SCAN", "starting_structure": "a calculated one, made by putting other elements into a structure from the Materials Project or the Crystallography Open Database and relaxing it with the learned potential PET-OMat"}, "ground_state": {"method": "r²SCAN", "program": "dft", "energy_above_hull_meV_per_atom": 10, "magnetic_order": "none"}, "notes_on_the_results": {"notes": ["Without the coupling, neither edge is a threefold level that lies clear of the other bands, so no split-off energy is given.", "Spins at the valence edge: the band's two branches lie 3.5 meV apart. The edge is a valley away from the k-points at which time reversal makes them meet, so it has no linear coefficient.", "Spins at the conduction edge: the band's two branches lie within 1 meV of each other. Near Γ they have no splitting that is linear in k, or one with a coefficient under 0.05 eV Å."]}, "run_times": {"this_property": ["r²SCAN+SOC single point with band energies (9 atoms, 96 k-points, with a search for the band edges over many further k-points): 14 s on 16 vCPUs (AMD EPYC)."]}}